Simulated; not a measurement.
{"fragment": "cod", "formula": "C8H12", "abbreviations": {"cod": "1,5-cyclooctadiene, C8H12"}, "face": "Ru(0001)", "about": "Part of a network of reactions for the thermal atomic layer deposition of Ru on itself. The slab was cut from the crystal at rev-vdW-DF2's lattice (a = 2.711, c = 4.276 Å), and is 6.4 Å thick, with its lowest 50% of atoms held. In rev-vdW-DF2's tests of this slab with Cl, CO and an adatom, a finer k-mesh than the energies' moved an energy of adsorption by up to 0.01 eV (0.5%), a wider cell (where the site was the same) by 0.01 eV (0.6%), and more held layers by 0.07 eV (3.3%), where the percentages are of those energies' mean size.", "method": "Plane-wave PAW DFT. rev-vdW-DF2 made the structures and vibrations, from starts that learned potentials proposed, and r²SCAN+rVV10, optB88-vdW and RPBE are single points on those structures. optB88-vdW is close kin to rev-vdW-DF2, so their agreement shows little, and RPBE has no dispersion, so it binds large fragments too weakly. A star marks what is adsorbed. Each fragment is alone in its cell on a clean face, where a film that grows is crowded and rough. Energies are electronic, with no zero-point energy unless they say so. The slab is Ru64, with its lowest 32 atoms held, in a cell of 1.02 nm² by 25 Å, with a dipole correction. Its k-mesh is 2×2 shifted for structures and 3×3 shifted for energies, which are extrapolated from a Gaussian smearing of 0.2 eV. Each energy had a search for lower electronic states. rev-vdW-DF2's also tested for a magnet, and the other methods have spin only where it found one. Free molecules and solids were relaxed in rev-vdW-DF2 too, in cells and meshes of their own, and each method has one cutoff for them and the slab. Atoms count as bonded within 1.22 times the sum of their covalent radii plus 0.1 Å, and hollows of different stacking aren't told apart. Wavenumbers are with the slab held still, so by the reduced mass the stretch of a bond to one of its atoms is too low, by up to about half where that atom is much the lighter.", "search": "The learned potential PET-MAD relaxed 112 starts, which were made by docking it at random sites. It then tried 96 changes to the lowest. Another learned potential relaxed 144 more starts. DFT relaxed 5 of the proposed structures.", "known_errors": ["Against 9 binding energies of H, O and small molecules on Ru, Rh and Ir, derived from measurements, the mean absolute error was 0.33 eV (29% of the mean size) in rev-vdW-DF2, 0.49 (43%) in r²SCAN+rVV10, 0.33 (29%) in optB88-vdW and 0.29 (25%) in RPBE. In rev-vdW-DF2, all of them were too strong. RPBE's error is mostly that of NH₃ and two alkanes, which it binds too weakly or not at all. In rev-vdW-DF2, 7 differences between them of over 0.2 eV (0.61 on average) were 25% off, and 100% had the right sign. So rev-vdW-DF2 missed our pass mark (0.2 eV and 25%, with differences under 50% off and 85% right in sign). Trends between faces are barely tested. No measured case had a halogen, a precursor or a large ligand, or was on Mo or a compound.", "A random 75 early fragments were searched again, about three times as hard and from another seed. In rev-vdW-DF2 that found a state over 0.1 eV lower (3% of a mean formation energy) in 6 of them, by at most 0.8 eV. The larger ones among them had had about 50 to 65 starts on PET-MAD, where later ones have 112."], "first_starts_that_became_something_else_on_PET-MAD": {"cyclo[CCH2CH2CHCHCH2CH2CH]* + H*": 18, "cyclo[CCCH2CH2CHCHCH2CH2]* + 2 H*": 1}, "adsorption_energy_eV": {"reaction": "cod(g) → cod*", "rev-vdW-DF2": -2.36, "r²SCAN+rVV10": -2.85, "optB88-vdW": -2.04, "RPBE": -0.11, "range": "2.74 eV, 149% of their mean size (0.81 eV without RPBE)", "signs": "agree"}, "formation_energy_eV": {"reaction": "8 CH4(g) → cod* + 10 H2(g)", "rev-vdW-DF2": 5.82, "r²SCAN+rVV10": 6.36, "optB88-vdW": 6.09, "RPBE": 9.18, "range": "3.36 eV, 49% of their mean size (0.54 eV without RPBE)", "signs": "agree"}, "desorption": {"about": "Whole, by detailed balance with an ideal gas, assuming that every collision sticks with no barrier, on 15 sites a nm². It may react sooner. The adsorbate's atoms vibrate harmonically on a rigid slab, with imaginary modes and those under 50 cm⁻¹ raised to that, which understates the entropy of what is loosely bound.", "°C": [200, 300, 400], "rev-vdW-DF2_zero_point_change_on_adsorbing_eV": -0.16, "free_energy_of_adsorption_at_10_Pa_eV": {"rev-vdW-DF2": [-1.05, -0.75, -0.44], "r²SCAN+rVV10": [-1.54, -1.23, -0.93], "optB88-vdW": [-0.73, -0.42, -0.11]}, "log10_rate_constant_per_s": {"rev-vdW-DF2": [-7.3, -2.7, 0.5], "r²SCAN+rVV10": [-12.5, -7.0, -3.1], "optB88-vdW": [-3.9, 0.2, 3.0], "range": [8.6, 7.2, 6.1]}, "unbound_at_this_structure_or_too_weakly_bound_for_a_rate_in": ["RPBE"]}, "in_rev-vdW-DF2": {"bonded": "C to 2 Ru (×4); H to 1 Ru (×4)", "bonds_to_the_slab_Å": {"C1–Ru(s)": [2.22, 2.24], "H2–Ru(s)": [1.84], "C3–Ru(s)": [2.22, 2.32], "H4–Ru(s)": [1.89], "C11–Ru(s)": [2.21, 2.27], "H12–Ru(s)": [1.85], "C13–Ru(s)": [2.21, 2.37], "H14–Ru(s)": [1.91]}, "own_bonds_Å": {"C1–H2": 1.19, "C1–C3": 1.45, "C3–H4": 1.17, "C3–C5": 1.53, "C5–C8": 1.53, "C8–C11": 1.52, "C11–H12": 1.18, "C11–C13": 1.45, "C13–H14": 1.16, "C13–C15": 1.52, "C1–C18": 1.52, "C15–C18": 1.53}, "bader_charge_e": -0.56, "bader_charges_e": {"C1": -0.21, "C3": -0.2, "C5": 0.05, "C8": 0.04, "C11": -0.2, "C13": -0.18, "C15": 0.05, "C18": 0.04}, "work_function_eV": {"clean": 5.3, "with_it": 3.9}, "d_band_centre_of_the_bonded_atoms_when_clean_eV": -1.46, "largest_move_of_a_slab_atom_Å": 0.46, "wavenumbers_cm-1": "90 117 121 158 183 214 248 288 310 321 409 449 478 517 651 657 765 775 815 823 840 904 928 944 992 1011 1022 1030 1111 1139 1141 1172 1199 1202 1222 1266 1273 1283 1308 1310 1351 1366 1406 1412 1415 1416 1425 1441 2041 2100 2192 2287 2865 2877 2898 2905 2926 2931 2977 2979", "poses_and_their_eV_above_it_on_the_structures_mesh": [["C to 1 Ru (×4); H to 1 Ru (×2)", 0.0], ["C to 2 Ru (×4); H to 1 Ru (×4)", 0.0], ["C to 1 Ru; C to 2 Ru (×3); H to 1 Ru (×2)", 0.19], ["C to 1 Ru (×2); C to 2 Ru (×2); H to 1 Ru (×2)", 0.41]], "structure_Å": "C1 0.00 0.00 1.97; H2 -0.75 0.91 1.83; C3 -0.72 -1.25 2.04; H4 -1.87 -1.08 1.88; C5 -0.54 -2.23 3.20; H6 -1.49 -2.75 3.37; H7 -0.33 -1.64 4.11; C8 0.57 -3.26 2.95; H9 0.12 -4.18 2.54; H10 1.04 -3.56 3.91; C11 1.63 -2.80 1.97; H12 2.39 -3.70 1.84; C13 2.35 -1.55 2.06; H14 3.49 -1.71 1.91; C15 2.16 -0.57 3.22; H16 3.10 -0.04 3.39; H17 1.96 -1.16 4.13; C18 1.04 0.45 2.98; H19 1.48 1.39 2.59; H20 0.54 0.72 3.93; Ru(s) -0.49 0.98 0.01; Ru(s) 0.84 -1.40 0.46; Ru(s) -1.88 -1.44 0.03; Ru(s) 2.19 -3.78 0.00; Ru(s) 3.56 -1.38 0.02"}, "run_times": ["a search for a fragment's poses with the learned potential PET-MAD (84 atoms): 471 s on 16 vCPUs (Intel Xeon).", "relaxations with a learned potential, and not DFT (84 atoms): 10 s on one shared H100.", "rev-vdW-DF2 relaxation of a slab, 6 runs (64 to 84 atoms): 29 to 407 s each on 16 vCPUs (AMD EPYC, Intel Xeon).", "rev-vdW-DF2 single point on a slab, with a search for lower electronic states, 4 runs (64 to 84 atoms): 18 to 743 s each on 16 vCPUs (AMD EPYC, Intel Xeon).", "r²SCAN+rVV10 single point on a slab, with a search for lower electronic states, 2 runs (64 to 84 atoms): 115 to 222 s each on 16 vCPUs (AMD EPYC, Intel Xeon).", "optB88-vdW single point on a slab, with a search for lower electronic states, 2 runs (64 to 84 atoms): 35 to 72 s each on 16 vCPUs (AMD EPYC).", "RPBE single point on a slab, with a search for lower electronic states, 2 runs (64 to 84 atoms): 31 to 78 s each on 16 vCPUs (AMD EPYC, Intel Xeon).", "rev-vdW-DF2 force constants of an adsorbate by finite differences in the DFT code, 4 runs (84 atoms): 467 to 3,305 s each on 16 vCPUs (AMD EPYC, Intel Xeon)."]}